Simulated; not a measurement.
{"molecule": "MoHF3", "what": "The cross section and rate for the ionisation of trifluorohydridomolybdenum by electrons, with its polarisability, in the gas", "formula": "HF3Mo", "about": "Each species is calculated as one molecule in vacuum, in its lowest form found. Molecules are chosen to fill series, and some have never been made.", "series": ["The ions of MHF3, in the gas", "The ions of MoF3X, in the gas", "The ions of MoHₙF3, in the gas", "The ions of MoH₄₋ₙFₙ, in the gas", "The ions of MoHFₙ, in the gas"], "method": {"structure": "The lowest form found of the neutral, a triplet, from starts that the learned potential OrbMol-v2 proposed. It was relaxed in ωB97X-D3(BJ), in PySCF.", "cross_section": "The binary-encounter-Bethe (BEB) model of Kim and Rudd (Phys. Rev. A 50, 3954), a formula with no fitted constant, on the binding and kinetic energies of Hartree–Fock orbitals from PySCF 2.15.1. Those are in def2-TZVP. The level with the largest share (99%) of the orbital that ωB97X-D3(BJ)'s ion lacks is moved to ωB97M-V's vertical ionisation energy, as is any that lies above that, and the others keep Hartree–Fock's energies, which are often too deep. The rates depend strongly on those levels, so they're rougher than the peak. It's the total over all the ions that a collision gives, but leaves out excitation followed by autoionisation. Orbitals of like energies are listed together. Atoms beyond Ne have that basis uncontracted, and SBKJC core potentials, after Huo and Kim (Chem. Phys. Lett. 319, 576). Ionisation from those cores is left out.", "on_G₀W₀'s_levels": "The same sum, on ωB97X-D3(BJ)'s orbitals in that basis, with their binding energies from PySCF's G₀W₀ (density-fitted, by analytic continuation), and with no level moved. Each estimates a band of the photoelectron spectrum, without spin–orbit coupling, though beyond about 20 eV a real band often breaks up into satellites. Levels that DFT puts deeper than 40 eV only keep DFT's energies, and are marked so. A level's make-up is Löwdin's, in the free atoms' orbitals. Each spin has levels of its own, which only roughly stand for the ion's multiplets.", "dipole_and_polarisability": "ωB97M-V without its VV10 term, in PySCF, with all electrons in x2c-TZVPPall and diffuse functions. The polarisability is the electronic part alone, from the dipole in small static fields."}, "checks_against_measurements": ["On 1 measured peak cross section of a transition metal's compound, BEB on Hartree–Fock's levels is off by 0.30 Å² (2.0%), but that is too few to judge. BEB on G₀W₀'s levels is off by 9.7%.", "The rates, and the cross sections away from the peak, aren't checked.", "On 23 measured first photoelectron bands of transition metals' compounds (mostly closed shells), G₀W₀ is off by a mean of 0.25 eV (2.6%) and at most 0.7 eV, which passes the limit of 5% that was set beforehand. Their deeper levels aren't checked.", "On 16 measured polarisabilities (of hydrides, halides, three metallocenes and OsO4), ωB97M-V is off by a mean of 0.31 Å³ (3.6%), which passes the limit of 6% that was set beforehand, as do its trends. It had no case like this one, so this counts as unchecked."], "vertical_ionisation_energy_eV": {"ωB97M-V": 9.94, "PBE0-D3(BJ)": 9.93, "r²SCAN-D4": 9.64, "B2GP-PLYP-D3(BJ)": 9.83, "CCSD(T)": 9.88}, "Hartree–Fock_orbitals_[binding_eV,kinetic_eV,electrons]": [[12.9, 74.4, 2, "moved to the ionisation energy"], [13.8, 23.7, 1], [13.9, 28.2, 1], [17.6, 83.1, 7], [17.9, 79.3, 2], [18.4, 83.4, 1], [19.1, 79.2, 6], [19.4, 73.0, 2], [42.2, 106.6, 5], [42.9, 105.7, 1], [51.1, 50.8, 1], [53.0, 51.6, 2], [56.4, 50.5, 3], [84.0, 33.2, 1], [87.2, 32.8, 1], [715.6, 1013.4, 6]], "BEB_cross_section_Å²": {"10 eV": 0.00396, "12 eV": 0.157, "15 eV": 0.457, "20 eV": 1.34, "30 eV": 3.6, "50 eV": 5.85, "70 eV": 6.79, "100 eV": 7.22, "200 eV": 6.55, "500 eV": 4.3, "1000 eV": 2.73}, "its_peak": {"eV": 108, "Å²": 7.23}, "BEB_rate_coefficient_for_Maxwellian_electrons_m³_per_s": {"kT = 2 eV": {"value": 8.2e-17, "with_the_methods'_highest_and_lowest_ionisation_energies": [8.2e-17, 9.7e-17]}, "kT = 3 eV": {"value": 7.2e-16, "with_the_methods'_highest_and_lowest_ionisation_energies": [7.2e-16, 7.9e-16]}, "kT = 5 eV": {"value": 5.5e-15, "with_the_methods'_highest_and_lowest_ionisation_energies": [5.5e-15, 5.8e-15]}, "kT = 10 eV": {"value": 3.5e-14, "with_the_methods'_highest_and_lowest_ionisation_energies": [3.5e-14, 3.6e-14]}}, "on_G₀W₀'s_levels": {"G₀W₀_levels_[binding_eV,kinetic_eV,electrons,make-up]": [[9.9, 72.3, 2, "75% Mo 4d, 22% F 2p"], [12.7, 26.1, 1, "56% H 1s, 29% Mo 4d"], [13.1, 28.2, 1, "51% H 1s, 32% Mo 4d"], [15.3, 84.9, 7, "98% F 2p"], [15.7, 80.4, 3, "91% F 2p"], [16.6, 78.6, 4, "82% F 2p"], [16.9, 77.9, 4, "77% F 2p"], [36.4, 108.5, 5, "91% F 2s"], [37.2, 107.1, 1, "90% F 2s"], [46.2, 50.4, 1, "98% Mo 4p", "DFT's"], [48.0, 50.4, 3, "95% Mo 4p", "DFT's"], [49.1, 50.3, 2, "95% Mo 4p", "DFT's"], [75.1, 33.2, 2, "98% Mo 4s", "DFT's"], [674.1, 1012.9, 6, "100% F 1s", "DFT's"]], "BEB_cross_section_Å²": {"10 eV": 0.00431, "12 eV": 0.161, "15 eV": 0.558, "20 eV": 2.1, "30 eV": 4.71, "50 eV": 7.21, "70 eV": 8.22, "100 eV": 8.6, "200 eV": 7.65, "500 eV": 4.95, "1000 eV": 3.13}, "its_peak": {"eV": 102, "Å²": 8.6}, "BEB_rate_coefficient_for_Maxwellian_electrons_m³_per_s": {"kT = 2 eV": 1e-16, "kT = 3 eV": 9.7e-16, "kT = 5 eV": 7.5e-15, "kT = 10 eV": 4.6e-14}, "agreement": "Its first level, at 9.94 eV, is within 1% of ωB97M-V's vertical ionisation energy without its spin–orbit shift. Its peak is 19% above that on Hartree–Fock's levels, and its rate at kT = 3 eV is 35% above theirs."}, "in_ωB97M-V": {"dipole_moment_D": 0.54, "mean_polarisability_Å³": 5.77}, "atoms_in_ωB97X-D3(BJ)_Å": "Mo 0.000 0.000 0.000; H 0.765 -1.175 -0.872; F 1.125 1.406 -0.400; F 0.137 -0.774 1.669; F -1.636 -0.062 -0.850", "run_times": ["ωB97X-D3(BJ) relaxations of a neutral species, with its vibrations, and its single points in four functionals and with spin–orbit coupling, and its ions at that structure, its Hartree–Fock orbitals and its dipole in small fields, in PySCF (5 atoms): 679 s on 4 vCPUs (AMD EPYC).", "ωB97X-D3(BJ) single points of a neutral and its cation, with the neutral's Hartree–Fock orbitals and G0W0 levels, in PySCF (5 atoms): 51 s on 4 vCPUs (Intel Xeon)."]}